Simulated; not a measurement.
{"material": "amorphous As₄₂S₅₈", "nominal_atomic_percent": {"As": 42.0, "S": 58.0}, "how_its_cells_were_made": "A learned potential (a NEP) cooled 6 melts of about 100 atoms (starting temperature 1200 K) at 0.7 K/ps, under 0.3 GPa, and another, PET-MAD, annealed them. VASP, in r²SCAN+rVV10 without spin, then relaxed each glass's atoms and volume at 0 K. The melts were cooled under a load, which was chosen to bring six trial glasses near their measured densities. So fast a quench leaves more disorder than a real glass has, and the composition may really crystallise or unmix.", "cell": "Number 1 of 6. One cell's values scatter about the glass's.", "atoms_in_the_cell": {"As": 42, "S": 58}, "structure": {"method": "A learned potential's quench, last relaxed in r²SCAN+rVV10 by our DFT code.", "cubic_cell_side_angstrom": 13.92, "positions_angstrom": {"As": [[8.12, 8.11, 3.82], [12.7, 9.13, 0.35], [5.12, 7.22, 5.13], [4.98, 7.58, 1.47], [6.71, 13.18, 1.46], [10.24, 12.72, 4.58], [11.49, 11.25, 0.89], [2.83, 5.31, 7.05], [7.73, 5.6, 3.39], [1.64, 0.03, 1.79], [9.39, 3.83, 9.39], [4.73, 10.25, 12.76], [2.08, 4.49, 10.46], [12.4, 13.02, 11.97], [10.41, 9.14, 3.55], [6.99, 11.17, 10.24], [6.14, 1.42, 11.18], [7.65, 7.28, 12.94], [4.68, 1.58, 1.73], [2.88, 0.18, 4.83], [0.63, 4.33, 4.46], [2.74, 13.36, 7.97], [13.22, 0.24, 8.86], [11.88, 1.83, 4.62], [1.19, 10.56, 6.62], [13.67, 7.46, 3.34], [3.0, 9.14, 4.1], [0.15, 3.29, 7.78], [13.82, 3.11, 0.85], [13.89, 6.17, 1.18], [8.96, 1.49, 2.78], [8.42, 5.3, 6.45], [9.58, 6.27, 0.22], [6.86, 13.45, 8.12], [7.61, 4.2, 12.06], [7.87, 11.19, 6.52], [4.25, 6.86, 11.84], [12.78, 8.46, 7.42], [9.9, 7.7, 10.33], [12.53, 2.47, 11.43], [1.85, 10.86, 13.89], [12.49, 9.49, 9.67]], "S": [[13.85, 9.47, 2.3], [3.08, 6.87, 4.06], [11.41, 13.31, 9.93], [2.1, 12.46, 3.45], [12.34, 13.56, 5.0], [0.29, 9.74, 12.71], [8.17, 4.86, 1.35], [5.02, 3.13, 11.7], [10.23, 5.2, 7.75], [12.82, 10.62, 6.66], [8.28, 13.0, 9.81], [8.24, 7.66, 6.0], [6.45, 11.7, 12.34], [4.53, 9.58, 2.41], [5.0, 8.87, 10.97], [3.31, 7.65, 13.75], [2.96, 11.5, 12.03], [0.4, 1.22, 10.59], [0.16, 2.13, 4.01], [1.25, 0.2, 6.43], [3.52, 0.02, 0.55], [6.44, 1.25, 0.35], [4.15, 12.83, 6.23], [12.34, 4.6, 1.76], [13.71, 3.94, 12.64], [1.8, 11.4, 8.63], [1.14, 8.38, 7.2], [12.14, 2.1, 8.01], [11.41, 7.14, 3.22], [11.81, 1.05, 13.06], [9.75, 9.88, 1.49], [1.6, 4.56, 1.41], [6.5, 1.94, 8.56], [8.88, 8.91, 11.99], [11.2, 1.67, 2.43], [0.02, 4.83, 9.48], [9.06, 0.73, 4.92], [13.26, 4.76, 6.26], [5.27, 12.2, 9.09], [8.3, 2.09, 11.63], [7.39, 11.28, 4.51], [9.9, 4.84, 12.42], [8.92, 13.4, 1.71], [4.32, 9.19, 5.96], [5.77, 0.31, 3.3], [3.37, 3.85, 8.7], [2.37, 6.77, 10.57], [5.04, 5.76, 6.83], [8.45, 2.22, 7.94], [0.49, 12.66, 0.37], [6.84, 8.64, 0.63], [9.91, 12.05, 6.73], [10.7, 11.68, 12.7], [12.08, 7.65, 10.99], [10.28, 9.6, 9.11], [2.67, 3.76, 5.37], [9.41, 4.65, 4.55], [7.49, 4.9, 9.87]]}}, "density": {"method": "The volume that VASP's r²SCAN+rVV10 gave after the learned potential's quench.", "known_error": "It was about 4% under the measured density in 32 chalcogenide glasses and films.", "g_per_cm3": 3.08}, "thermal_conductivity": {"method": "Calculated by the harmonic theory of Allen and Feldman, in r²SCAN+rVV10 without spin, by our plane-wave PAW DFT code. That relaxed the cell's atoms again at its volume, to 0.003 eV/Å, and found its force constants by perturbation theory, at 300 eV and Γ. They were interpolated to 4×4×4 wavevectors, with the long-ranged forces of the Born charges. A mode's diffusivity sums its couplings to the others by the heat flux, and we gave that sum's delta function a Gaussian's standard deviation of 0.54 meV, which is four spacings of the lower half of the modes. The modes have Bose–Einstein statistics, and the structure is frozen at every temperature. Anharmonicity, the long free paths of sound waves, any electrons' heat and a film's interfaces are left out.", "known_error": "It usually reads low, and it failed its check on changes. For about 35 chalcogenide glasses and films at room temperature, it gave a median of about 0.75 of the measured value, and 0.6 to 1.15 for eight in ten. Most bulk selenides read about 0.7, as did Ge₂Sb₂Te₅, the best-measured film, while one laboratory's films and two Te-rich glasses mostly read high. It followed the changes among bulk Ge–Ga–Se glasses, but among like tellurides it did worse than assuming none. Other temperatures are unchecked, and many such glasses soften or crystallise below 600 K.", "at_300_k_w_per_m_k": 0.19, "along_x_y_and_z_at_300_k_w_per_m_k": [0.188, 0.169, 0.213], "by_temperature_w_per_m_k": {"100 K": 0.154, "150 K": 0.171, "200 K": 0.181, "250 K": 0.186, "300 K": 0.19, "400 K": 0.194, "500 K": 0.195, "600 K": 0.196}}, "dielectric_response": {"method": "Perturbation theory in r²SCAN+rVV10 by our DFT code, on one shifted k-point, with the ions' part from the harmonic modes at Γ. One soft mode can dominate that part in a cell.", "known_error": "These weren't checked against measurements, and defect levels in a quenched cell's gap can inflate them. In 99 chalcogenide cells the electronic constant was a median 6% above that of a method in VASP, and the static one 9%.", "electronic_dielectric_constant": 6.27, "static_dielectric_constant": 10.1, "mean_born_charges_e": {"As": 1.83, "S": -1.32}}, "run_times": ["r²SCAN+rVV10 relaxation, perturbation theory with a field and Allen–Feldman sums in our DFT code (100 atoms): 598 s on 16 vCPUs (AMD EPYC)."]}